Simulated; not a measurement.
{"formula": "CsF", "space_group": "Fm-3m", "property": "the elastic constants, and the bulk, shear and Young's moduli", "method": {"name": "small strains, starting from the crystal as relaxed in optB86b-vdW", "program": "VASP 6.6.1", "run_in": "optB86b-vdW", "as_run": ["VASP strained the relaxed crystal, in optB86b-vdW."], "in_general": "The cell is strained slightly along each independent direction, its atoms are relaxed, and the elastic constants are read from the stresses, in the ground state's own method and magnetic order. The moduli are Hill's means for a dense polycrystal at 0 K. They say how a perfect crystal gives at first, and nothing of when it yields or breaks. Our DFT code, VASP or ABINIT gives the forces and stresses, and our own scripts fit the constants to them. Outside our DFT code they also relax the atoms, and they correct VASP's stress for its cutoff."}, "notes": ["VASP strained the relaxed crystal, in optB86b-vdW."], "structure": {"cell": {"a": 5.988}, "sites": [["Cs", "4a", 0, 0, 0], ["F", "4b", 0.5, 0.5, 0.5]], "relaxed_in": "optB86b-vdW", "starting_structure": "a measured one from the Crystallography Open Database"}, "values": {"bulk_modulus_in_GPa": 27, "shear_modulus_in_GPa": 11, "Young's_modulus_in_GPa": 29}, "notes_on_the_results": {"notes": ["Elastic constants in GPa (atoms relaxed under strains of about 1%): C₁₁ = 53.9, C₁₂ = 12.9, C₄₄ = 6.9.", "A polycrystal, by Hill's mean: bulk modulus 26.6 GPa, shear modulus 10.9 GPa, Young's modulus 28.7 GPa, Poisson's ratio 0.32."]}, "run_times": {"this_calculation": ["The learned potential PET-OMat, finite-difference Hessian to precondition DFT's relaxation, 2 runs (2 atoms): 1 s each on 4 vCPUs (AMD EPYC).", "VASP, optB86b-vdW relaxation in a fixed cell for the elastic constants, 2 runs (2 atoms, 7×7×7 k-mesh, 1 step): 22 to 26 s each on 16 vCPUs.", "Together these used 13 vCPU-minutes."]}}